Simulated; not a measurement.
{"material": "amorphous Sb₁₈Ga₁₃Te₄₅.₅Se₂₃.₅", "family": "chalcogenide glasses", "design": {"Ge": 0, "As": 0, "Sb": 18, "Si": 0, "Ga": 13, "chalcogens": {"Te": 66, "Se": 34}}, "nominal_atomic_percent": {"Sb": 18, "Ga": 13, "Te": 45.54, "Se": 23.46}, "method": "One small cell of this glass, which a learned potential quenched from the melt. r²SCAN-D3 in the DFT code relaxed the atoms without spin, in a cell whose volume the potential had set, and HSE06 was run on the result. A gap lies between a cell's highest filled and lowest empty levels at Γ. The gap without tail states leaves about four orbitals per hundred atoms out of each band. The formation energy is from the elements' crystals, with no correction. The quench is many orders of magnitude faster than any real melt's, and the glass has no hydrogen or pores, so a deposited film may be denser or lighter. This composition may crystallise or unmix when it is really melted. In tests r²SCAN-D3 lowered the potential's resting cells by 20 to 75 meV/atom, so the potential's structures are approximate. No glass with Sb and without Ge was compared with measurements. In such selenides this potential has given Sb four Se at 2.72 Å, where measured Ge–Ga–Sb–Se glasses have three at 2.58 Å, so this network may be its artefact.", "check_against_measurements": "None of these values has been checked against measurements.", "atoms_in_the_cell": {"Ga": 11, "Sb": 15, "Se": 19, "Te": 37}, "shows_crystalline_order": false, "formation_energy_ev_per_atom": -0.194, "r2scan_gap_ev": 0.571, "r2scan_gap_without_tail_states_ev": 1.197, "hse06_gap_ev": 0.829, "hse06_gap_without_tail_states_ev": 1.536, "relaxation": {"converged": true, "steps": 15, "energy_change_ev": -2.649, "largest_force_left_ev_per_angstrom": 0.024}, "structure_from_the_learned_potential": {"cubic_cell_side_angstrom": 13.854, "positions_angstrom": {"Ga": [[12.884, 13.642, 7.386], [12.406, 13.851, 13.694], [9.909, 7.731, 6.101], [6.007, 4.899, 11.23], [10.43, 8.185, 9.812], [10.878, 10.056, 13.601], [12.43, 11.641, 10.538], [8.914, 1.123, 6.48], [12.309, 11.671, 2.794], [10.294, 4.284, 4.678], [7.385, 6.896, 9.079]], "Sb": [[5.205, 9.327, 5.949], [1.532, 9.77, 3.694], [5.713, 12.912, 7.03], [8.542, 2.512, 2.269], [0.265, 1.583, 10.962], [2.639, 1.299, 6.44], [11.967, 7.944, 3.275], [5.202, 11.315, 2.345], [2.196, 0.038, 2.123], [3.882, 3.107, 0.39], [3.733, 5.136, 7.473], [6.996, 4.18, 5.889], [6.823, 1.108, 12.619], [9.235, 11.52, 8.238], [2.508, 11.171, 8.694]], "Se": [[9.8, 3.329, 6.849], [5.068, 6.632, 9.811], [7.646, 7.077, 6.683], [13.466, 11.479, 8.367], [9.728, 9.006, 4.095], [4.752, 5.305, 5.071], [0.442, 0.272, 5.524], [0.066, 12.815, 12.071], [10.998, 2.62, 3.157], [13.209, 10.706, 4.806], [2.159, 1.231, 13.692], [8.199, 8.734, 10.337], [10.973, 9.242, 7.68], [11.655, 6.103, 5.48], [5.713, 1.366, 1.119], [12.804, 9.902, 1.216], [10.258, 12.516, 10.466], [5.531, 12.712, 12.173], [13.353, 13.822, 2.131]], "Te": [[1.543, 7.266, 5.075], [6.58, 5.453, 13.728], [10.005, 12.619, 13.686], [12.22, 1.762, 8.911], [2.734, 11.298, 0.952], [1.268, 4.479, 9.763], [0.281, 3.655, 2.967], [10.601, 12.95, 6.097], [2.726, 0.178, 9.143], [8.302, 4.564, 9.904], [5.23, 8.601, 3.046], [3.875, 7.563, 0.272], [13.799, 6.82, 8.963], [2.876, 2.902, 3.445], [7.698, 0.312, 8.739], [4.646, 9.192, 11.996], [8.189, 5.183, 3.352], [0.911, 6.204, 2.095], [11.177, 5.69, 9.73], [1.228, 3.729, 6.789], [12.104, 2.417, 12.833], [8.856, 3.771, 13.441], [2.105, 9.951, 11.249], [9.805, 12.441, 2.633], [4.683, 2.615, 11.351], [5.417, 10.705, 8.878], [2.401, 8.085, 7.6], [5.384, 2.844, 8.068], [2.448, 5.789, 12.221], [7.36, 11.186, 5.461], [6.776, 11.062, 13.713], [13.787, 5.933, 13.312], [3.251, 11.391, 5.321], [12.253, 9.173, 11.495], [8.97, 8.449, 0.41], [6.935, 1.413, 4.755], [10.747, 6.439, 1.136]]}}, "structure_relaxed_by_dft": {"cubic_cell_side_angstrom": 13.854, "positions_angstrom": {"Ga": [[12.875, 13.396, 7.149], [12.288, 13.825, 13.499], [9.677, 7.937, 6.119], [6.141, 4.916, 11.438], [10.548, 8.229, 9.864], [10.945, 9.95, 13.477], [12.494, 11.659, 10.357], [8.9, 1.238, 6.515], [12.103, 11.668, 2.657], [10.38, 4.355, 4.782], [7.43, 7.029, 9.253]], "Sb": [[5.233, 9.406, 5.908], [1.235, 9.624, 4.042], [5.7, 13.293, 6.762], [8.843, 2.636, 2.289], [0.521, 1.491, 11.172], [2.449, 1.29, 6.668], [11.812, 7.964, 3.4], [4.964, 11.594, 2.101], [1.883, 13.718, 2.073], [4.123, 2.854, 0.548], [3.114, 5.099, 6.32], [6.81, 4.319, 5.985], [6.923, 1.039, 12.427], [9.107, 11.457, 8.215], [2.567, 10.998, 8.51]], "Se": [[9.987, 3.288, 6.878], [5.077, 6.675, 10.024], [7.467, 7.282, 6.843], [13.539, 11.372, 8.257], [9.459, 8.937, 3.965], [5.001, 5.602, 4.614], [0.564, 13.843, 5.414], [0.082, 12.775, 11.997], [11.341, 3.054, 3.04], [12.916, 10.862, 4.749], [2.385, 0.977, 13.648], [8.335, 8.905, 10.44], [10.881, 9.353, 7.686], [11.478, 6.302, 5.699], [6.097, 1.117, 1.049], [12.724, 9.881, 1.218], [10.41, 12.763, 10.149], [5.327, 12.824, 11.825], [13.077, 13.812, 1.948]], "Te": [[0.651, 7.868, 6.215], [6.598, 5.376, 0.127], [9.971, 12.484, 13.431], [12.544, 1.59, 8.836], [2.405, 11.05, 1.109], [1.496, 4.495, 10.23], [0.797, 3.31, 3.251], [10.456, 12.953, 6.038], [2.898, 13.776, 9.168], [8.173, 4.596, 9.859], [5.79, 8.889, 2.428], [4.206, 7.711, 0.461], [0.004, 6.595, 9.303], [3.427, 2.528, 3.518], [7.548, 0.419, 8.657], [4.919, 8.991, 11.663], [8.209, 5.187, 3.474], [0.916, 6.007, 2.556], [11.229, 5.722, 9.907], [0.427, 3.229, 7.402], [12.196, 2.424, 12.722], [8.814, 3.679, 13.438], [2.526, 10.316, 11.426], [9.654, 12.532, 2.392], [4.773, 2.637, 11.427], [5.503, 10.591, 8.541], [3.004, 7.693, 7.635], [4.626, 3.508, 7.958], [2.551, 5.405, 12.719], [7.241, 11.44, 5.222], [6.371, 11.186, 13.44], [13.838, 6.057, 13.839], [3.131, 11.365, 5.288], [12.422, 9.282, 11.413], [9.172, 8.129, 0.066], [6.84, 1.459, 4.833], [10.881, 6.328, 1.228]]}}, "run_times": ["a learned potential's quench at 0.5 K/ps in LAMMPS, 4 melts to a run, 4 runs (400 to 401 atoms): 7,605 to 7,647 s each on 4 vCPUs (AMD EPYC).", "a learned potential's quench of 6 small cells in LAMMPS (79 atoms): 231 s on 4 vCPUs (AMD EPYC).", "r²SCAN-D3 relaxation, 6 runs (78 to 82 atoms): 176 to 790 s each on 16 vCPUs (AMD EPYC, Intel Xeon).", "r²SCAN-D3 single point, 6 runs (78 to 82 atoms): 9 to 32 s each on 16 vCPUs (AMD EPYC, Intel Xeon).", "HSE06 single point, 6 runs (78 to 82 atoms): 28 to 71 s each on 16 vCPUs (AMD EPYC, Intel Xeon)."]}